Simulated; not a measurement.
{"formula": "Ca3Pb", "space_group": "Pm-3m", "property": "Seebeck coefficient against doping and temperature", "of": {"carriers": "electrons"}, "method": {"name": "Boltzmann equation at a constant relaxation time, on r²SCAN's bands with spin–orbit coupling", "program": "The DFT code and BoltzTraP2 26.3.1", "known_error": "In our tests on six undoped semimetals at 300 K, it had the wrong sign in four, and missed the measured coefficients by 9 to 177 μV/K. In later tests with the DFT code on ScAs and WSi₂, whose bands overlap by over 1 eV, it had the right signs, and missed their small coefficients by up to 7 μV/K. Our only test on a doped crystal whose bands overlap by over 0.1 eV in r²SCAN was Cu₃SbSe₄, which is really a semiconductor, and there it missed measured coefficients by up to 340 μV/K."}, "notes": ["BoltzTraP2 interpolated the bands from 265 k-points that symmetry leaves distinct, and misses further points near the edges by about 1 meV.", "Each mass is that of one parabolic band with as many electrons and the same conductivity or Seebeck coefficient. Those are of the electrons alone, and count the undoped crystal's own among them.", "While one sign of carrier conducts, the coefficient depends on how the relaxation time changes with energy, and not on its length. The second set of values has scattering in proportion to the density of states, which in doped crystals missed measurements by more, nearly always falling short, and sometimes had the wrong sign. Among undoped semimetals it had the measured sign in CoSi, NbP, NbAs, TaAs and ScAs, but on r²SCAN's bands not in Fe₂VAl.", "Doping only moves the Fermi level in the static crystal's bands, which is crude at 10²¹ per cm³. Phonon drag and polarons are left out, and whether the crystal can be so doped or so heated isn't calculated."], "caution": "Some of these results are doubtful; see the notes after them.", "structure": {"cell": {"a": 5.04}, "sites": [["Ca", "3c", 0, 0.5, 0.5], ["Pb", "1a", 0, 0, 0]], "relaxed_in": "r²SCAN", "starting_structure": "a calculated one from the Materials Project"}, "values": {"net_doping_per_cm3": [1e+18, 1e+19, 1e+20, 1e+21], "seebeck_coefficient_microvolt_per_K": {"300 K": [-15, -15, -19, -20], "600 K": [-23, -24, -33, -41], "900 K": [-35, -36, -43, -60]}, "seebeck_coefficient_with_scattering_by_density_of_states_microvolt_per_K": {"300 K": [-37, -37, -35, -4], "600 K": [-64, -64, -60, -10], "900 K": [-71, -71, -66, -19]}, "conductivity_over_relaxation_time_1e18_per_ohm_m_s": {"300 K": [20, 20, 21, 61], "600 K": [23, 23, 24, 61], "900 K": [29, 29, 30, 60]}, "undoped_seebeck_coefficient_microvolt_per_K": {"300 K": -15, "600 K": -23, "900 K": -35}, "undoped_seebeck_coefficient_with_scattering_by_density_of_states_microvolt_per_K": {"300 K": -37, "600 K": -64, "900 K": -71}, "undoped_conductivity_over_relaxation_time_1e18_per_ohm_m_s": {"300 K": 20, "600 K": 23, "900 K": 29}, "undoped_carriers_of_each_sign_per_cm3": {"300 K": 1.4e+20, "600 K": 1.9e+20, "900 K": 2.9e+20}, "fermi_level_above_the_conduction_band_bottom_eV": {"300 K": [0.16, 0.17, 0.2, 0.51], "600 K": [0.19, 0.19, 0.21, 0.5], "900 K": [0.23, 0.23, 0.25, 0.49]}, "conductivity_mass_in_electron_masses": {"300 K": [0.32, 0.32, 0.33, 0.46], "600 K": [0.34, 0.34, 0.35, 0.47], "900 K": [0.38, 0.38, 0.39, 0.48]}, "seebeck_mass_in_electron_masses": {"300 K": [0.58, 0.58, 0.59, 0.68], "600 K": [0.6, 0.6, 0.6, 0.7], "900 K": [0.62, 0.62, 0.63, 0.73]}, "highest_power_factor_over_relaxation_time_1e10_W_per_m_K2_s": {"300 K": 2.8, "600 K": 10, "900 K": 22}, "doping_at_that_power_factor_per_cm3": {"300 K": 6e+20, "600 K": 1e+21, "900 K": 1e+21}, "seebeck_coefficient_at_that_power_factor_microvolt_per_K": {"300 K": -26, "600 K": -41, "900 K": -60}, "overlap_of_these_bands_eV": 0.31}, "ground_state": {"method": "r²SCAN", "program": "dft", "energy_above_hull_meV_per_atom": 53, "magnetic_order": "none"}, "notes_on_the_results": {"notes": ["The undoped crystal's own electrons and holes change the coefficient by 10 μV/K or more up to 10²⁰ per cm³ at 300 K, up to 10²⁰ at 600 K and up to 10²⁰ at 900 K, and the second set's often at heavier doping and lower temperature too. Those values hang on the overlap, and on giving electrons and holes the same relaxation time. r²SCAN can close a real gap. HSE06 gives these bands no gap.", "The bands have an overlap of 0.31 eV, against a gap or overlap of under 0.05 eV without spin–orbit coupling. A narrow gap or an overlap can change much with the method, and these results with it.", "Within 0.3 eV of their bottom, the conduction bands have minima at R (one valley) and at R (one valley, 0.02 eV higher). Valleys with a barrier of under 15 meV between them count as one.", "If the real crystal has a gap, even HSE06 may leave it too narrow or closed, since the structure was relaxed without one, which can move the bonds that set it.", "The undoped values hang on the overlap, and the coefficient above all on the assumption that electrons and holes have the same relaxation time.", "The highest power factor is sought among the dopings of 10¹⁷ to 10²¹ per cm³ that give the coefficient the carriers' own sign, and leave the Fermi level within 0.5 eV of the overlap. At 600 and 900 K it is still rising at one of those limits. At 300, 600 and 900 K its coefficient is under 100 μV/K in size, so the carriers' own conduction of heat would leave a poor thermoelectric.", "The remaining notes are on the crystal's structure and ground state.", "Only estimates put some other structures of this formula higher, so one may still be lower. They rest partly on a stored DFT result in the DFT code's r²SCAN+rVV10, shifted by a fit to the scale of the DFT code's r²SCAN, and partly on a structure that a learned potential relaxed, and DFT didn't.", "The ground state's bands, in r²SCAN, touch or overlap only slightly, and that functional can close a real gap.", "Spin–orbit coupling takes the ground state's density of states at the Fermi level from 0.07 to 0.02 per eV per atom."]}, "run_times": {"this_property": ["r²SCAN+SOC single point with band energies, 2 runs (4 atoms, 128 k-points): 9 s (bands at 28 k-points) and 16 s (bands at 67 k-points) on 4 vCPUs (AMD EPYC).", "r²SCAN+SOC single point with band energies, 2 runs (4 atoms, 128 k-points): 8 s (bands at 93 k-points) and 11 s (bands at 109 k-points) on 16 vCPUs.", "BoltzTraP2, band interpolation and Boltzmann transport (4 atoms, 7 bands, 265 irreducible k-points): 11 s on 4 vCPUs (Intel Xeon).", "BoltzTraP2, band interpolation and search for valleys (4 atoms, 7 bands, 265 irreducible k-points): 10 s on 4 vCPUs (Intel Xeon).", "Together these used 8.1 vCPU-minutes."]}}